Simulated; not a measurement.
{"formula": "Cs2Sr2AsP", "space_group": "P4mm", "property": "effective masses", "method": {"name": "r²SCAN+rVV10 without spin–orbit coupling or phonons, as the bare bands' conductivity masses, averaged over each edge's carriers at 300 K", "program": "The DFT code and BoltzTraP2 26.3.1", "known_error": "In our tests against HSE06 with spin–orbit coupling, r²SCAN's mean masses were 8% off for the electrons of 12 semiconductors and 13% off for the holes of nine, which were mostly too light."}, "notes": ["A carrier's mass is the harmonic mean over directions.", "The distance to the next band is the least at one k-point, among the states within 0.1 eV of the edge.", "The remaining notes are on the crystal's structure and ground state.", "The gap in r²SCAN+rVV10 is typically 20 to 30% too narrow, by our tests."], "structure": {"cell": {"a": 5.379, "c": 8.151}, "sites": [["Cs", "1a", 0, 0, 0], ["Cs", "1b", 0.5, 0.5, 0.2399], ["Sr", "2c", 0.5, 0, 0.626], ["As", "1a", 0, 0, 0.4342], ["P", "1b", 0.5, 0.5, 0.8034]], "relaxed_in": "r²SCAN+rVV10", "starting_structure": "a calculated one from the Open Quantum Materials Database"}, "values": {"electron_mass_mₑ": 0.29, "electron_masses_by_direction_mₑ": {"in the ab plane": 0.26, "along c": 0.37}, "electron_density_of_states_mass_mₑ": 0.29, "effective_density_of_conduction_states_at_300_K_per_cm3": 3.9e+18, "conduction_bottom_at": "Γ", "distance_to_the_next_conduction_band_eV": 0.03, "hole_mass_mₑ": 1.2, "hole_masses_by_direction_mₑ": {"in the ab plane": 2.2, "along c": 0.6}, "hole_density_of_states_mass_mₑ": 1.9, "effective_density_of_valence_states_at_300_K_per_cm3": 6.4e+19, "valence_top_at": "M", "distance_to_the_next_valence_band_eV": 0.01}, "ground_state": {"method": "r²SCAN+rVV10", "program": "dft", "energy_above_hull_meV_per_atom": 1, "magnetic_order": "none"}, "run_times": {"this_property": ["r²SCAN+rVV10 single point with band energies, 2 runs (6 atoms, 36 k-points): 10 s (bands at 32 k-points) and 15 s (bands at 71 k-points) on 4 vCPUs (AMD EPYC).", "r²SCAN+rVV10 single point with band energies, 4 runs (6 atoms, 36 k-points): from 5 s (bands at 181 k-points) to 11 s (bands at 320 k-points) on 16 vCPUs, summing to 32 s.", "BoltzTraP2, band interpolation and Boltzmann transport (6 atoms, 6 bands, 405 irreducible k-points): 9 s on 4 vCPUs (AMD EPYC).", "Together these used 11 vCPU-minutes."]}}